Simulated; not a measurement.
{"formula": "La3BO3N2", "space_group": "Pnma", "property": "point defect", "of": {"defect": "N on O's site", "site": ["O", "4c", 0.4032, 0.25, 0.4211]}, "method": {"name": "HSE06 supercell at one k-point, with the atoms held where r²SCAN left them after a search in PBEsol, and corrected for its size", "program": "VASP 6.6.1, with our DFT code for the band gap and the permittivities, and pydefect 0.10.1 for the correction"}, "notes": ["Only the nearest neighbours are listed, so longer bonds may be left out.", "The remaining notes are on the crystal's structure and ground state.", "The gap in r²SCAN is typically 20 to 30% too narrow, by our tests."], "caution": "Some of these results are doubtful; see the notes after them.", "values": {"host_band_gap_eV": 2.15, "stable_charges": [0, -1], "transition_levels": [{"charges": "0/-1", "above_valence_band_eV": 0.68, "below_conduction_band_eV": 1.47}]}, "structure": {"cell": {"a": 12.721, "b": 3.706, "c": 11.029}, "sites": [["La", "4c", 0.1146, 0.25, 0.1101], ["La", "4c", 0.1275, 0.25, 0.7253], ["La", "4c", 0.3844, 0.25, 0.9172], ["B", "4c", 0.2902, 0.25, 0.4181], ["O", "4c", 0.4032, 0.25, 0.4211], ["O", "4c", 0.4464, 0.25, 0.7102], ["O", "4c", 0.4668, 0.25, 0.1102], ["N", "4c", 0.2329, 0.25, 0.5319], ["N", "4c", 0.2384, 0.25, 0.3002]], "relaxed_in": "r²SCAN", "starting_structure": "a calculated one from the Materials Project"}, "ground_state": {"method": "r²SCAN", "program": "our DFT code", "energy_above_hull_meV_per_atom": 7, "magnetic_order": "none"}, "notes_on_the_results": {"notes": ["Charges from +1 to −1 were calculated, in a supercell of 108 atoms whose images lie 11.0 Å apart. There, at one mean-value k-point, away from Γ, VASP relaxed ten defect structures with PBEsol, and then, with r²SCAN, the best at each charge that the defect held. A relaxation stops, often at its first step in the second functional, once it is predicted to gain under 4 meV more in the first or 8 meV in the second, and that gain is counted. One that runs out of steps may have up to 50 meV left. The size correction (after Kumagai and Oba) uses a static permittivity of 23 to 28 by axis. Of three sites it is on the one that is lowest at a charge of −1, by 0.76 and 1.07 eV in PBEsol. Its other charges were started only there, and on another site its levels may differ.", "VASP then ran HSE06 on three of the defect's structures and on the perfect cell, with the atoms held. Those are the states that were stable in r²SCAN or might become so, and the hybrid hasn't tested any other charge. The valence-band top is the perfect cell's highest level, moved by r²SCAN's step from its k-point to the true top, and the gap of 2.1 eV is HSE06's by our DFT code.", "As the Fermi level rises through the gap, the defect's charge goes from 0 to −1. (0/−1) lies 0.68 eV above the valence-band top and 1.47 eV below the conduction-band bottom. No positive state was found to be stable in the gap.", "Counting from the valence-band top, the study from r²SCAN's energies, in the same gap, has (0/−1) at 0.76 eV.", "At a charge of −1, it has 1 B at 1.46 Å, where O had 1 B at 1.44 Å. At a charge of 0, with one unpaired electron and 87% of the atoms' spin on two N, it has 1 B at 1.45 Å, where O had 1 B at 1.44 Å.", "Much of the conduction-band bottom lies on La, whose 4f levels r²SCAN misplaces, so the defect's levels are less sure than usual."], "on_the_method": {"known_error": "This sort of defect wasn't checked systematically, but donors' levels deeper than 0.1 eV were 0.3 eV from measured ones on average, and anion vacancies' 0.5 eV."}}, "run_times": {"this_property": ["Our DFT code, r²SCAN single point (36 atoms, 20 k-points): 28 s on 4 vCPUs (AMD EPYC).", "Our DFT code, HSE06 single point (36 atoms, 32 k-points): 4.6 min on 32 vCPUs (AMD EPYC).", "Our DFT code, r²SCAN single point with band energies (36 atoms, 48 k-points, bands at 4 k-points): 15 s on 16 vCPUs (AMD EPYC).", "Our DFT code, r²SCAN DFPT Γ-point phonons, permittivity and Born charges with their ground state (36 atoms, 60 k-points, further k-points of its own for the field's response): 5.7 min on 16 vCPUs (AMD EPYC).", "pydefect, finite-size charge corrections, 17 runs: 2 to 8 s each on 4 vCPUs, summing to 56 s.", "Its runs, timed or not, include those on the perfect crystal, and the semilocal search for the defect's structures."]}}